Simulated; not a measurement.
{"material": "amorphous Ge₅₀Sb₁₄Si₆S₃₀", "nominal_atomic_percent": {"Ge": 50.0, "S": 30.0, "Sb": 14.0, "Si": 6.0}, "how_its_cells_were_made": "A learned potential (a NEP) cooled 6 melts of about 100 atoms (starting temperature 1200 K) at 0.7 K/ps, under 0.3 GPa, and another, PET-MAD, annealed them. VASP, in r²SCAN+rVV10 without spin, then relaxed each glass's atoms and volume at 0 K. The melts were cooled under a load, which was chosen to bring six trial glasses near their measured densities. So fast a quench leaves more disorder than a real glass has, and the composition may really crystallise or unmix.", "cell": "Number 6 of 6. One cell's values scatter about the glass's.", "atoms_in_the_cell": {"Ge": 50, "S": 30, "Sb": 14, "Si": 6}, "structure": {"method": "A learned potential's quench, last relaxed in r²SCAN+rVV10 by our DFT code.", "cubic_cell_side_angstrom": 13.616, "positions_angstrom": {"Ge": [[13.34, 13.61, 8.51], [1.63, 0.76, 11.34], [11.46, 7.03, 4.73], [6.98, 1.61, 11.38], [0.53, 7.4, 10.56], [11.1, 8.7, 11.58], [3.32, 7.17, 7.62], [7.83, 1.46, 1.85], [3.2, 4.77, 8.22], [5.76, 13.06, 4.93], [8.53, 12.86, 0.58], [6.12, 1.63, 3.74], [7.63, 9.37, 13.07], [4.12, 7.8, 11.83], [4.79, 12.54, 12.56], [5.31, 9.97, 12.22], [8.01, 11.48, 10.23], [6.9, 5.27, 13.17], [4.97, 10.56, 7.96], [5.78, 6.03, 11.04], [7.65, 2.89, 13.42], [12.86, 4.7, 2.16], [1.47, 3.55, 2.53], [0.37, 1.47, 1.57], [1.74, 6.96, 3.96], [6.23, 9.86, 9.93], [2.69, 8.27, 9.81], [13.06, 11.79, 10.34], [12.28, 5.52, 13.46], [12.01, 10.57, 8.39], [2.71, 10.58, 8.99], [4.96, 2.17, 10.16], [10.98, 12.44, 0.73], [12.18, 8.34, 9.41], [9.81, 5.53, 9.96], [5.65, 3.43, 5.45], [10.33, 6.49, 12.3], [13.39, 1.48, 12.78], [13.01, 3.77, 11.94], [8.49, 7.06, 0.16], [12.02, 13.14, 12.18], [0.29, 7.35, 13.0], [7.24, 12.94, 12.07], [5.69, 10.71, 2.41], [11.89, 0.38, 2.45], [5.89, 12.8, 7.38], [10.05, 1.93, 2.98], [0.75, 10.74, 7.52], [11.13, 4.6, 5.79], [5.41, 4.41, 9.2]], "S": [[13.4, 4.34, 6.12], [3.62, 12.48, 4.32], [4.6, 5.19, 4.4], [7.96, 4.97, 3.24], [6.39, 7.74, 2.75], [11.5, 3.59, 10.18], [12.05, 12.73, 4.32], [0.97, 12.86, 6.78], [12.11, 9.04, 5.62], [1.23, 7.21, 6.49], [0.93, 1.74, 9.4], [13.08, 6.86, 3.01], [4.07, 1.97, 2.75], [5.21, 12.83, 1.29], [7.08, 11.5, 4.11], [10.91, 4.11, 3.31], [11.12, 6.64, 8.4], [9.72, 8.17, 3.68], [5.21, 4.84, 1.06], [9.96, 2.69, 13.2], [9.36, 1.44, 5.06], [1.67, 9.32, 3.9], [1.72, 13.19, 1.49], [7.92, 10.69, 1.33], [11.67, 1.16, 7.38], [10.45, 0.23, 10.72], [9.42, 10.36, 11.82], [11.37, 10.34, 1.4], [9.61, 11.95, 6.46], [8.4, 2.71, 10.02]], "Sb": [[7.37, 4.41, 7.3], [3.26, 2.74, 6.51], [0.71, 2.42, 4.93], [3.79, 0.53, 8.37], [5.01, 8.6, 6.12], [12.95, 9.85, 13.15], [7.46, 7.29, 6.95], [7.62, 7.63, 9.77], [3.14, 4.76, 11.98], [3.68, 1.93, 12.48], [1.02, 4.82, 10.07], [8.44, 13.25, 8.18], [2.7, 6.83, 0.32], [1.93, 11.69, 11.31]], "Si": [[0.63, 9.17, 5.73], [3.54, 13.55, 2.49], [5.97, 5.64, 2.87], [8.42, 6.98, 2.56], [10.8, 13.61, 5.8], [10.12, 2.26, 11.11]]}}, "density": {"method": "The volume that VASP's r²SCAN+rVV10 gave after the learned potential's quench.", "known_error": "It was about 4% under the measured density in 32 chalcogenide glasses and films.", "g_per_cm3": 4.25}, "thermal_conductivity": {"method": "Calculated by the harmonic theory of Allen and Feldman, in r²SCAN+rVV10 without spin, by our plane-wave PAW DFT code. That relaxed the cell's atoms again at its volume, to 0.003 eV/Å, and found its force constants by perturbation theory, at 300 eV and Γ. They were interpolated to 4×4×4 wavevectors. The long-ranged forces of the Born charges are left out in this cell, where the filled and empty levels at that k-point, which may be a defect's, lie within 0.5 eV, and the levels there are smeared by 0.05 eV. A mode's diffusivity sums its couplings to the others by the heat flux, and we gave that sum's delta function a Gaussian's standard deviation of 0.56 meV, which is four spacings of the lower half of the modes. The modes have Bose–Einstein statistics, and the structure is frozen at every temperature. Anharmonicity, the long free paths of sound waves, any electrons' heat and a film's interfaces are left out.", "known_error": "It usually reads low, and it failed its check on changes. For about 35 chalcogenide glasses and films at room temperature, it gave a median of about 0.75 of the measured value, and 0.6 to 1.15 for eight in ten. Most bulk selenides read about 0.7, as did Ge₂Sb₂Te₅, the best-measured film, while one laboratory's films and two Te-rich glasses mostly read high. It followed the changes among bulk Ge–Ga–Se glasses, but among like tellurides it did worse than assuming none. Other temperatures are unchecked, and many such glasses soften or crystallise below 600 K.", "at_300_k_w_per_m_k": 0.218, "along_x_y_and_z_at_300_k_w_per_m_k": [0.225, 0.224, 0.205], "by_temperature_w_per_m_k": {"100 K": 0.186, "150 K": 0.204, "200 K": 0.212, "250 K": 0.216, "300 K": 0.218, "400 K": 0.22, "500 K": 0.221, "600 K": 0.222}}, "run_times": ["r²SCAN+rVV10 relaxation, perturbation theory and Allen–Feldman sums in our DFT code (100 atoms): 586 s on 16 vCPUs (AMD EPYC)."]}